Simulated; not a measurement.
{"formula": "La6RhIr2Pt", "space_group": "R3", "property": "Bader charges", "method": {"name": "r²SCAN, with Bader's analysis of the density", "program": "our DFT code", "known_error": "In our tests on over 100 crystals, our DFT code's and VASP's mean charges of an element differed by 0.01 e in the median, and by about 0.3 e at most, in perchlorates, where our DFT code's match a calculation with all the electrons."}, "notes": ["A Bader charge is not an oxidation state: in a salt it's usually smaller, and in an alloy it also counts how the atoms share the space.", "Our own script averages the atoms' charges, and gives any maximum of the density on a bond between two like atoms of a non-metal or metalloid to those atoms.", "Electrons between the atoms, as in an electride, count as an atom's unless the density has a maximum there.", "The values leave out spin–orbit coupling."], "values": {"mean_charges_e": {"La": 1.25, "Rh": -1.75, "Ir": -1.98, "Pt": -1.78}, "mean_basin_volumes_Å3": {"La": 27.7, "Rh": 32.6, "Ir": 35.0, "Pt": 34.9}}, "structure": {"cell": {"a": 7.248, "c": 20.035}, "sites": [["La", "9b", -0.0017, 0.3293, 0], ["La", "9b", 0.0024, 0.658, 0.8353], ["Rh", "3a", 0, 0, 0.2515], ["Ir", "3a", 0, 0, 0.0837], ["Ir", "3a", 0, 0, 0.5844], ["Pt", "3a", 0, 0, 0.7526]], "relaxed_in": "r²SCAN", "starting_structure": "a calculated one from the Alexandria database"}, "ground_state": {"method": "r²SCAN", "program": "our DFT code", "energy_above_hull_meV_per_atom": 35, "magnetic_order": "none"}, "run_times": {"this_property": ["Our DFT code, r²SCAN single point with Bader charges (10 atoms, 7×7×7 k-mesh): 19 s on 16 vCPUs (AMD EPYC)."]}}